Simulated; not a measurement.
{"formula": "Ba(ClO3)2·H2O", "space_group": "C2/c", "property": "phonon spectrum", "method": {"name": "harmonic phonons by finite displacements in r²SCAN", "program": "The DFT code for the forces and phonopy 4.13 for the interpolation, with our own scripts for the force constants and sums", "known_error": "In our tests of r²SCAN on insulators without moments, the highest optical frequency at Γ, without any longitudinal shift, was typically 1.3% from the measured one (91 crystals) and the entropy at 298 K 1.2% (62), with nine in ten within about 6 and 4%, but one soft polar mode was 30% too low."}, "notes": ["The force constants are from frozen waves at 6 distinct wavevectors, on a superlattice that is at least 14 Å across.", "The LO–TO splitting is from Born charges and ε∞ found by perturbation theory with r²SCAN.", "The optical frequencies at Γ are without the shift of the longitudinal modes.", "The sums over the modes are given whether or not the crystal survives to each temperature, and leave out anharmonicity and thermal expansion.", "An instability between the calculated wavevectors could be missed, as could a weak one to a uniform strain.", "The Debye temperature is that of a Debye spectrum with the same mean frequency, and can lie far from the usual one, which rests on the sound waves.", "The dispersion's lines are in the reciprocal axes of the conventional cell, and run from Γ up to the wave that doubles the primitive cell. A point with * is interpolated, which is least sure for the lowest branches, and can make a real mode imaginary. At ζ = 0 the longitudinal modes have their shift for that direction.", "Wavevectors q are in the reciprocal axes of the conventional cell.", "The remaining notes are on the crystal's structure and ground state.", "The gap in r²SCAN is typically 20 to 30% too narrow, by our tests."], "values": {"has_imaginary_modes": false, "highest_frequency_cm-1": 3731, "optical_frequencies_at_gamma_cm-1": [47, 70, 72, 72, 75, 84, 89, 89, 99, 102, 108, 115, 120, 123, 128, 131, 134, 136, 138, 139, 149, 149, 151, 156, 162, 162, 166, 172, 176, 211, 212, 249, 254, 406, 424, 472, 472, 473, 477, 494, 495, 497, 499, 524, 527, 529, 544, 610, 614, 614, 621, 916, 925, 937, 938, 943, 943, 953, 957, 965, 970, 972, 992, 1618, 1622, 3637, 3641, 3715, 3717], "highest_longitudinal_frequency_at_gamma_cm-1": 3731, "frequencies_at_zone_boundary_cm-1": {"q = (1/2, 1/2, 1/2)": [37, 47, 55, 58, 66, 74, 79, 82, 87, 89, 93, 100, 102, 104, 116, 122, 124, 129, 130, 131, 136, 138, 144, 145, 152, 154, 156, 159, 171, 172, 175, 176, 209, 210, 250, 254, 409, 433, 472, 472, 475, 476, 494, 496, 498, 499, 526, 530, 530, 542, 612, 615, 617, 621, 928, 929, 935, 940, 944, 947, 949, 957, 968, 982, 996, 1006, 1618, 1621, 3638, 3643, 3718, 3720], "q = (1, 0, 1/2)": [44, 44, 48, 48, 69, 69, 86, 86, 94, 94, 95, 95, 109, 109, 120, 120, 128, 128, 131, 131, 137, 137, 141, 141, 143, 143, 161, 161, 173, 173, 175, 175, 208, 208, 251, 251, 432, 432, 471, 471, 477, 477, 493, 493, 498, 498, 524, 524, 539, 539, 611, 611, 621, 621, 925, 925, 938, 938, 942, 942, 959, 959, 970, 970, 1004, 1004, 1620, 1620, 3639, 3639, 3716, 3716], "q = (1/2, 1/2, 0)": [46, 53, 55, 60, 66, 70, 78, 86, 87, 88, 90, 101, 110, 111, 114, 121, 124, 126, 130, 133, 134, 140, 141, 145, 147, 156, 157, 160, 163, 168, 181, 181, 205, 212, 251, 252, 419, 428, 470, 472, 475, 476, 493, 495, 498, 501, 528, 528, 533, 538, 613, 614, 617, 620, 917, 920, 941, 944, 944, 957, 958, 959, 970, 974, 983, 1023, 1618, 1620, 3640, 3641, 3718, 3718], "q = (0, 0, 1/2)": [47, 47, 55, 55, 68, 68, 85, 85, 95, 95, 98, 98, 108, 108, 114, 114, 125, 125, 127, 127, 134, 134, 142, 142, 156, 156, 159, 159, 166, 166, 176, 176, 213, 213, 252, 252, 417, 417, 474, 474, 475, 475, 493, 493, 496, 496, 533, 533, 536, 536, 612, 612, 621, 621, 929, 929, 937, 937, 947, 947, 954, 954, 973, 973, 1012, 1012, 1620, 1620, 3641, 3641, 3723, 3723], "q = (1, 0, 0)": [54, 58, 62, 68, 75, 78, 79, 83, 85, 92, 98, 101, 102, 107, 117, 119, 128, 130, 130, 130, 134, 136, 142, 145, 148, 152, 156, 159, 172, 173, 183, 186, 200, 208, 252, 252, 412, 453, 468, 475, 475, 477, 490, 493, 495, 499, 522, 533, 536, 541, 611, 612, 617, 623, 918, 921, 935, 941, 941, 947, 951, 955, 964, 967, 1008, 1037, 1619, 1620, 3638, 3642, 3718, 3721]}, "dispersion_cm-1": {"(ζ, 0, 0)": {"ζ = 0": [0, 0, 0, 47, 70, 72, 72, 75, 84, 89, 91, 99, 108, 115, 116, 123, 127, 128, 134, 136, 138, 139, 139, 149, 151, 152, 156, 162, 162, 166, 172, 180, 212, 219, 249, 254, 424, 436, 472, 472, 473, 477, 494, 496, 497, 499, 527, 529, 536, 543, 610, 614, 615, 621, 917, 925, 937, 938, 943, 943, 957, 965, 967, 970, 992, 1041, 1618, 1622, 3637, 3641, 3717, 3721], "ζ = 1/2*": [33, 42, 57, 58, 70, 73, 76, 83, 94, 95, 96, 100, 101, 107, 113, 123, 123, 128, 130, 133, 137, 140, 142, 143, 147, 150, 157, 158, 166, 172, 176, 183, 206, 215, 250, 253, 416, 442, 470, 474, 475, 476, 492, 494, 496, 497, 529, 533, 536, 538, 611, 612, 617, 623, 918, 923, 937, 940, 941, 948, 957, 958, 965, 980, 990, 1038, 1619, 1621, 3639, 3640, 3719, 3719], "ζ = 1": [54, 58, 62, 68, 75, 78, 79, 83, 85, 92, 98, 101, 102, 107, 117, 119, 128, 130, 130, 130, 134, 136, 142, 145, 148, 152, 156, 159, 172, 173, 183, 186, 200, 208, 252, 252, 412, 453, 468, 475, 475, 477, 490, 493, 495, 499, 522, 533, 536, 541, 611, 612, 617, 623, 918, 921, 935, 941, 941, 947, 951, 955, 964, 967, 1008, 1037, 1619, 1620, 3638, 3642, 3718, 3721]}, "(0, ζ, 0)": {"ζ = 0": [0, 0, 0, 47, 70, 72, 72, 75, 84, 89, 89, 102, 108, 115, 118, 120, 128, 131, 134, 135, 138, 138, 139, 149, 149, 151, 156, 162, 162, 172, 173, 176, 211, 212, 254, 256, 406, 424, 471, 473, 473, 477, 494, 495, 497, 503, 524, 527, 531, 543, 613, 614, 614, 621, 916, 925, 937, 940, 943, 943, 953, 965, 970, 972, 992, 1013, 1618, 1624, 3637, 3649, 3715, 3717], "ζ = 1/2*": [37, 53, 55, 65, 65, 67, 75, 83, 84, 91, 92, 97, 103, 108, 112, 117, 121, 130, 132, 134, 139, 143, 145, 147, 150, 153, 154, 163, 166, 176, 176, 181, 204, 212, 250, 254, 408, 436, 469, 472, 475, 477, 494, 495, 496, 502, 526, 528, 530, 542, 612, 614, 617, 619, 917, 919, 941, 943, 944, 946, 950, 957, 970, 981, 987, 1023, 1617, 1621, 3637, 3645, 3717, 3718], "ζ = 1": [54, 58, 62, 68, 75, 78, 79, 83, 85, 92, 98, 101, 102, 107, 117, 119, 128, 130, 130, 130, 134, 136, 142, 145, 148, 152, 156, 159, 172, 173, 183, 186, 200, 208, 252, 252, 412, 453, 468, 475, 475, 477, 490, 493, 495, 499, 522, 533, 536, 541, 611, 612, 617, 623, 918, 921, 935, 941, 941, 947, 951, 955, 964, 967, 1008, 1037, 1619, 1620, 3638, 3642, 3718, 3721]}, "(0, 0, ζ)": {"ζ = 0": [0, 0, 0, 47, 71, 72, 72, 75, 84, 89, 90, 99, 108, 109, 115, 120, 123, 128, 134, 136, 138, 139, 144, 149, 149, 151, 156, 162, 162, 166, 172, 183, 212, 227, 249, 254, 409, 424, 472, 472, 473, 477, 494, 496, 497, 499, 527, 529, 541, 543, 610, 614, 616, 621, 925, 930, 937, 938, 943, 943, 957, 965, 970, 972, 992, 1025, 1618, 1622, 3637, 3641, 3717, 3731], "ζ = 1/4*": [25, 33, 52, 58, 66, 68, 74, 81, 84, 93, 94, 96, 107, 108, 112, 122, 125, 129, 130, 131, 138, 140, 140, 143, 151, 154, 158, 160, 163, 170, 173, 180, 210, 222, 250, 254, 411, 422, 473, 473, 474, 476, 492, 495, 495, 498, 529, 530, 539, 541, 611, 612, 619, 622, 924, 934, 934, 940, 941, 946, 954, 965, 970, 973, 998, 1022, 1618, 1621, 3638, 3641, 3718, 3728], "ζ = 1/2": [47, 47, 55, 55, 68, 68, 85, 85, 95, 95, 98, 98, 108, 108, 114, 114, 125, 125, 127, 127, 134, 134, 142, 142, 156, 156, 159, 159, 166, 166, 176, 176, 213, 213, 252, 252, 417, 417, 474, 474, 475, 475, 493, 493, 496, 496, 533, 533, 536, 536, 612, 612, 621, 621, 929, 929, 937, 937, 947, 947, 954, 954, 973, 973, 1012, 1012, 1620, 1620, 3641, 3641, 3723, 3723]}}, "density_of_states": {"bin_width_cm-1": 200, "percent_of_modes": [44, 6, 19, 6, 15, 2, 0, 0, 3, 0, 0, 0, 0, 0, 0, 0, 0, 0, 6]}, "mean_frequency_cm-1": 603, "mean_frequency_by_element_cm-1": {"Ba": 90, "H": 1657, "Cl": 484, "O": 409}, "debye_temperature_of_the_mean_frequency_K": 1156, "widest_gap_cm-1": 2013, "branch_groups": [{"branches": 32, "range_cm-1": [0, 186], "kinetic_energy_percent": {"O": 64, "Ba": 18, "Cl": 17}}, {"branches": 2, "range_cm-1": [200, 227], "kinetic_energy_percent": {"O": 87}}, {"branches": 2, "range_cm-1": [249, 256], "kinetic_energy_percent": {"O": 82}}, {"branches": 2, "range_cm-1": [406, 453], "kinetic_energy_percent": {"H": 86, "O": 12}}, {"branches": 4, "range_cm-1": [468, 479], "kinetic_energy_percent": {"O": 80, "Cl": 11}}, {"branches": 4, "range_cm-1": [490, 503], "kinetic_energy_percent": {"O": 82, "Cl": 12}}, {"branches": 4, "range_cm-1": [522, 544], "kinetic_energy_percent": {"H": 82, "O": 15}}, {"branches": 4, "range_cm-1": [610, 623], "kinetic_energy_percent": {"O": 67, "Cl": 30}}, {"branches": 12, "range_cm-1": [916, 1041], "kinetic_energy_percent": {"O": 66, "Cl": 34}}, {"branches": 2, "range_cm-1": [1617, 1624], "kinetic_energy_percent": {"H": 93}}, {"branches": 2, "range_cm-1": [3637, 3649], "kinetic_energy_percent": {"H": 96}}, {"branches": 2, "range_cm-1": [3715, 3731], "kinetic_energy_percent": {"H": 92}}], "zero_point_energy_meV_per_atom": 112.1, "vibrational_free_energy_meV_per_atom": {"50 K": 112, "100 K": 109, "200 K": 96, "298 K": 77, "600 K": -14, "1000 K": -185}, "vibrational_entropy_J_per_K_mol_atoms": {"50 K": 2.7, "100 K": 7.8, "200 K": 15.9, "298 K": 22.0, "600 K": 35.3, "1000 K": 46.4}, "isochoric_heat_capacity_J_per_K_mol_atoms": {"50 K": 5.1, "100 K": 9.6, "200 K": 13.9, "298 K": 16.7, "600 K": 20.8, "1000 K": 22.6}, "isochoric_specific_heat_at_298_K_J_per_g_K": 0.623, "mean_on_site_force_constant_N_per_m": {"Ba": 84, "H": 284, "Cl": 792, "O": 314}, "rms_displacement_along_one_axis_at_298_K_Å": {"Ba": 0.113, "H": 0.218, "Cl": 0.118, "O": 0.159}, "rms_displacement_along_one_axis_at_0_K_Å": {"Ba": 0.041, "H": 0.158, "Cl": 0.051, "O": 0.076}, "rms_displacement_by_axis_at_298_K_Å": {"Ba": {"a": 0.118, "b": 0.117, "c": 0.111}, "H": {"a": 0.246, "b": 0.19, "c": 0.199}, "Cl": {"a": 0.118, "b": 0.123, "c": 0.118}, "O": {"a": 0.176, "b": 0.157, "c": 0.15}}}, "measured": ["Measured: heat capacity 211 J/(mol K) for Ba(ClO3)2(H2O) (289 to 320 K, mean over range).", "Measured: heat capacity 17.6 J/(K·mol of atoms) (289 to 320 K, mean over range).", "Measured: heat capacity 51 cal/(mol K) for Ba(ClO3)2(H2O)1, or 17.8 J/(K·mol of atoms) (289 to 320 K).", "Measured: highest zone-centre phonon 3582 cm⁻¹ (90 K, vibrational spectroscopy)."], "structure": {"cell": {"a": 12.572, "b": 7.858, "c": 8.922, "beta": 131.6}, "sites": [["Ba", "4e", 0, 0.1441, 0.25], ["H", "8f", 0.0419, 0.2715, 0.8651], ["Cl", "8f", 0.1953, 0.4755, 0.6928], ["O", "4e", 0, 0.8008, 0.25], ["O", "8f", 0.1153, 0.3605, 0.1191], ["O", "8f", 0.1523, 0.0174, 0.6364], ["O", "8f", 0.191, 0.4106, 0.5306]], "relaxed_in": "r²SCAN", "starting_structure": "a measured one from the Crystallography Open Database"}, "ground_state": {"method": "r²SCAN", "program": "dft", "energy_above_hull_meV_per_atom": 97, "magnetic_order": "none"}, "notes_on_the_results": {"notes": ["The zone's boundary is listed only where a wave doubles the cell. The softest mode there has 51% of its kinetic energy on Ba, 34% on O and 15% on Cl. O moves furthest."]}, "run_times": {"this_property": ["r²SCAN single point, 39 runs (24 atoms, 32 k-points): 15 to 25 s each on 4 vCPUs (AMD EPYC), summing to 13 min.", "r²SCAN single point, 129 runs (48 atoms, 16 k-points): 11 to 17 s each on 16 vCPUs (AMD EPYC), summing to 30 min.", "r²SCAN DFPT permittivity and Born charges with their ground state (24 atoms, 3×3×3 k-mesh, further k-points of its own for the field's response): 13 s on 16 vCPUs (AMD EPYC).", "phonopy, phonon spectrum and thermal properties from given force constants (24 atoms): 13 s on 4 vCPUs (AMD EPYC).", "phonopy, phonon density of states from given force constants (24 atoms): 6 s on 4 vCPUs (AMD EPYC).", "phonopy, phonon dispersion from given force constants (24 atoms): 2 s on 4 vCPUs (AMD EPYC).", "Together these used 8.9 vCPU-hours."]}}